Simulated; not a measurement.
{"formula": "YGe2", "space_group": "Cmmm", "property": "lattice thermal conductivity", "of": {"temperature_K": 600}, "method": {"name": "the phonons' Boltzmann equation with three-phonon, four-phonon and isotope scattering but none by electrons, and wave-like tunnelling between branches, on forces from r²SCAN", "program": "The DFT code, phono3py 4.13 and FourPhonon 1.3, with our own scripts for the force constants", "known_error": "In our tests near 300 K, some in PBEsol, crystals that were too anharmonic for this method or had imaginary modes came out at 0.3 to 4 times the measured value."}, "notes": ["In r²SCAN the crystal has no gap, or one of under 0.1 eV. Heat that electrons carry, which is most of a good metal's, is left out, and so is their scattering of phonons. In our test, InAs, InSb and black phosphorus, whose calculated gaps are under 0.1 eV, came within 13% of their measured conductivities. Cu, TiC and θ-TaN came within 15% of the lattice's part in published calculations that have that scattering, but W was 4 times as high. Al was about 2 to 3.5 times as high as published even without it. TiN, HfN, TaC and NbC, which were checked for their high values, were 4 to 9 times as high as published lattice parts.", "An element's sites are numbered in the order in which the structure lists them.", "The supercells' electrons are smeared by 0.2 eV, which weakens any anomaly that comes from the Fermi surface.", "Wavevectors q are in the reciprocal axes of the conventional cell. After ≡ comes the shortest equivalent one."], "caution": "Some of these results are doubtful; see the notes after them.", "structure": {"cell": {"a": 4.058, "b": 31.91, "c": 3.956}, "sites": [["Y", "4i", 0, 0.4298, 0], ["Y", "4j", 0, 0.3125, 0.5], ["Ge", "2a", 0, 0, 0], ["Ge", "2c", 0.5, 0, 0.5], ["Ge", "4i", 0, 0.1479, 0], ["Ge", "4i", 0, 0.2271, 0], ["Ge", "4j", 0, 0.0995, 0.5]], "relaxed_in": "r²SCAN", "starting_structure": "a calculated one from the Materials Cloud three-dimensional crystals database, as copied in the data set Massive Atomic Diversity"}, "values": {"conductivity_W_per_m_K": null}, "ground_state": {"method": "r²SCAN", "program": "dft", "energy_above_hull_meV_per_atom": 75, "magnetic_order": "none"}, "notes_on_the_results": {"notes": ["The conductivity isn't settled, since at 600 K the calculated widths of its phonons are on average 10.2% of their frequencies, and we trust this perturbation theory only up to 8%. The fitted force constants give no imaginary phonon.", "The solution itself came to 0.84 W/(m K), as a mean over directions. That and the figures below may be far off, and count as no values. In our tests, crystals that were too anharmonic mostly came out at 0.4 to 0.9 times their measured conductivities, but CuI at 4 times. The force constants were fitted to the forces in 118 randomly displaced supercells, without the long-range forces of Born charges, which need a gap.", "By direction, the solution came to 0.87 W/(m K) along a, 0.51 along b and 1.13 along c.", "The heat capacity is 1.92 MJ/(m³ K). In displacements as large as classical thermal motion's, the cubic forces are 30% of the harmonic ones. The strongest bonds set that figure, which says little of a loosely held atom. Over all the modes, most of which carry little heat, the phonons' widths are on average 10.2% of their frequencies. Four-phonon collisions make 20% of the scattering of those that carry the heat.", "Half of the heat is carried by phonons below 62 cm⁻¹, and nine tenths below 146, in a spectrum that reaches 240. Half is carried by free paths of over 2.2 nm, in modes that hold 2.6% of the heat capacity. Half is carried by phonons that are faster than 2.0 km/s, and half by those that live longer than 1.1 ps. These medians follow whichever modes still carry the heat, so more scattering can raise them. Those figures are of the mean over directions. In the worst one, half of the heat is carried by modes that hold 0.13% of the heat capacity, and the carriers' velocities have a median component that way of 1.5 km/s, and their lifetimes a median of 3.4 ps. In the best, those are 1.7%, 1.7 km/s and 1.0 ps.", "By frequency, in steps of 20 cm⁻¹ from zero, the shares of the heat are 9, 25, 15, 13, 10, 9, 7, 6 and 3%, with 3% above 180. By branch, counted from the lowest at each wavevector, the first 6 carry 11, 13, 18, 8, 7 and 3%, and the other 30 together 41%.", "These are the 8 modes with the largest shares of the heat on this mesh of 726 wavevectors, each with its number of equivalent wavevectors, its frequency, speed and lifetime, and their joint share: branch 3 at q = (0, 0, 1/11), ×2, 38 cm⁻¹, 4.7 km/s, 6.6 ps, 2.9%; branch 3 at q = (0, 1/3, 0), ×2, 13 cm⁻¹, 3.8 km/s, 29 ps, 2.6%; branch 3 at q = (0, 1/3, 1/11), ×4, 38 cm⁻¹, 4.3 km/s, 4.1 ps, 2.5%; branch 3 at q = (1/11, 0, 0), ×2, 33 cm⁻¹, 4.0 km/s, 6.5 ps, 1.9%; branch 2 at q = (1/11, 1/3, 1/11), ×8, 29 cm⁻¹, 2.4 km/s, 5.2 ps, 1.5%; branch 1 at q = (0, 1/3, 1/11), ×4, 19 cm⁻¹, 2.3 km/s, 8.4 ps, 1.4%; branch 2 at q = (1/11, 1/3, 0), ×4, 24 cm⁻¹, 3.0 km/s, 3.9 ps, 1.1%; branch 2 at q = (0, 1/3, 1/11), ×4, 25 cm⁻¹, 3.0 km/s, 3.8 ps, 1.1%. The modes nearest Γ also stand for the longer waves that the mesh misses, so their shares, and those of the lowest frequencies, depend on the mesh. The four-phonon rates are sampled at random, so the lifetime and share of a mode that is scattered mostly that way can be far off.", "It would be 20% higher without four-phonon scattering, the same with one isotope of each element, and 1% lower by relaxation times, which treat every collision as resisting the flow. Tunnelling between modes gives 36% of it, or 0.30 W/(m K), which is left out of the shares of the heat above. Our own correction for the longest sound waves, which phono3py's mesh samples poorly, gives 5% of the conductivity. In grains of 100 nm, whose walls scatter every phonon, it is 0.80 W/(m K), or 95% as much. Of the heat in those grains, tunnelling aside, half is carried below 67 cm⁻¹ and nine tenths below 149, and the lowest three branches carry 38%. With the bulk crystal's tunnelling, the conductivity within such a grain is 0.84 W/(m K) along a, 0.48 along b and 1.08 along c. Tunnelling isn't calculated again for the mean values without four-phonon scattering, with one isotope of each element and in grains, but is held at 0.30 W/(m K).", "By the fitted force constants, the lowest optical mode at Γ is 39 cm⁻¹, moving the atoms mostly along c, with 65% of its kinetic energy on Ge (39% on Ge4 and 14% on Ge3) and 35% on Y (28% on Y2); and the lowest mode of the waves that double the cell, at the zone-boundary point q = (1, 0, 0) ≡ (0, 1, 0), is 12 cm⁻¹, moving the atoms mostly along c, with 63% of its kinetic energy on Ge (19% on Ge5 and 16% on Ge3) and 37% on Y (24% on Y1 and 13% on Y2). Under 40 cm⁻¹ the fit can be off by tens of cm⁻¹, and can hide a weak instability.", "At 600 K its phonons are strongly damped. Heat then also shifts their frequencies, which is left out, and can change the value by a third or more.", "A separate calculation of its harmonic spectrum, by frozen waves, found no imaginary mode at its own wavevectors.", "The remaining notes are on the crystal's structure and ground state.", "Another structure of this formula, one built by analogy with a form of TmGe₂, in space group Cmcm, lies 42 meV per atom below the crystal."]}, "run_times": {"this_property": ["Drawing of randomly displaced supercells: 1 s on 4 vCPUs (AMD EPYC).", "r²SCAN single point, 122 runs: from 24 s (36 atoms, 30 k-points) to 2.1 min (60 atoms, 36 k-points) on 16 vCPUs (AMD EPYC), summing to 2.2 h.", "phono3py and FourPhonon, phonon Boltzmann transport with three-phonon scattering and randomly sampled four-phonon processes, after a fit of force constants to given forces (12 atoms, 726 three-phonon q-points): 4.9 min on 16 vCPUs (AMD EPYC).", "Together these used 37 vCPU-hours."]}}